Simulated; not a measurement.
{"formula": "Cu2CoBr5", "space_group": "Cm", "property": "band gap", "method": {"name": "HSE06, without phonons or spin–orbit coupling", "program": "dft", "known_error": "In our tests on 44 magnetic insulators of 3d metals, HSE06 missed the measured gap, mostly an edge of absorption, by 0.7 eV on average, and was usually too wide."}, "notes": ["The least direct gap is taken within one spin.", "HSE06's band edges were sought on its k-mesh, at points where the ground state's bands lie at or near their edges, and where its own levels pointed to a narrower gap. So a place that symmetry doesn't fix is usually taken from those bands, and is only rough.", "HSE06 can hold up moments and open a false gap in a compound that is really a metal, as many with one d electron or a mixed valence are.", "Coordinates of k are in the reciprocal axes of the conventional cell.", "The remaining notes are on the crystal's structure and ground state.", "r²SCAN binds monovalent Cu in halides too weakly against divalent Cu and the metal, by 0.3 to 0.5 eV for each Cu atom in our tests against measurement. So it makes the real CuCl, CuBr and CuI unstable, and halides with less Cu too stable.", "r²SCAN+U+rVV10 can choose the wrong magnetic order, or give one to a crystal that really has none."], "caution": "Some of these results are doubtful; see the notes after them.", "values": {"band_gap_eV": 0.25, "gap_type": "indirect", "valence_top_at": "near k = (1, 0.2, 0)", "conduction_bottom_at": "zone-boundary point k = (0.5, 0.5, −0.5)", "least_direct_gap_eV": 0.34, "least_direct_gap_at": "near k = (0.01, 0.58, −0.01)", "sizes_of_the_largest_moments_within_atomic_spheres_μB": {"Co": 2.6, "Cu": 0.31, "Br": 0.12}}, "structure": {"cell": {"a": 11.485, "b": 7.378, "c": 6.274, "beta": 120.05}, "sites": [["Cu", "4b", 0, 0.3086, 0], ["Co", "2a", -0.0727, 0, 0.4125], ["Br", "2a", -0.0549, 0, 0.8196], ["Br", "2a", 0.3485, 0, 0.6844], ["Br", "2a", 0.7012, 0, 0.06], ["Br", "4b", 0.0455, 0.2641, 0.4081]], "relaxed_in": "r²SCAN+U+rVV10 (U = 2.3 eV on Co)", "starting_structure": "a calculated one from the Alexandria database"}, "ground_state": {"method": "r²SCAN+U+rVV10", "program": "dft", "energy_above_hull_meV_per_atom": 105, "band_gap_eV": 0.0, "magnetic_order": "ferrimagnetic", "kind_of_order_is_decided_in_this_method": false}, "notes_on_the_results": {"notes": ["Both edges belong to the minority spin.", "HSE06's run for the gap ends with other moments than the ground state's: the net moment per formula unit goes from 2.00 to 4.00 μB.", "The remaining notes are on the crystal's structure and ground state.", "The crystal's relaxation moved far from the starting structure.", "The crystal's strongest bonds, judged by their lengths, formed layers before its relaxation, and now form a three-dimensional network.", "The magnetic order is undecided, since the lowest states are too close to rank with confidence.", "The crystal comes out as a metal with its U, which suits insulators: a U favours moments, and an order of charges or orbitals that would open a gap can be missed."]}, "run_times": {"this_property": ["HSE06 single point with band energies, 5 runs (8 atoms, 75 k-points, spin-polarised): from 34 s (bands at 8 k-points) to 1.9 min (bands at 15 k-points) on 16 vCPUs, summing to 5.5 min.", "PBEsol+U single point, 2 runs (8 atoms, 12 k-points, spin-polarised): 8 to 16 s each on 4 vCPUs (Intel Xeon).", "PBEsol+U search for the lowest filling of the orbitals (8 atoms, 12 k-points, spin-polarised, light settings): 20 s on 4 vCPUs (Intel Xeon).", "Together these used 92 vCPU-minutes."]}}